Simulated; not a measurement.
{"film": "amorphous In₂O₃", "defect": "one added F", "series": "Added F atoms in amorphous In₂O₃, from site to site", "method": "Plane-wave PAW DFT in our DFT code, at the one k-point (¼, ¼, ¼) and at the film's own fixed lattice. r²SCAN found the structures, with the middle of a smooth cutoff at 330 eV in the searches and then at 540 eV. HSE06, DD-PBE0 and HISS are single points at those structures, at 510 eV. DD-PBE0 has 1/ε∞ = 0.243 of exact exchange, by the film's calculated ε∞, and HISS is a double range-separated hybrid. An even number of electrons was relaxed without spin, and then tested for a lower magnetic state in r²SCAN, but not in the hybrids. \"HSE06, relaxed\" is no single point, but has each structure converged again in HSE06. At each charge DFT relaxed starting structures about the site. Where a first round of those gave a form of the wanted sort, with an even number of electrons, a learned potential proposed more. The lowest form of that sort was taken, which needn't be the lowest in the cell. Where hops were searched, it then settled, step by step, into any lower minimum that it reaches with its charge kept, either over less than 0.2 eV or, if that minimum is no hop away, by a way no higher than its lowest hop. The film wasn't annealed about it. Only the ion F⁻ was searched, between the film's atoms or in the place of an O that it pushes out. The first starts lay within about 3.5 Å of the chosen O, and were followed wherever they relaxed to. A formation energy has the Fermi level at the same method's conduction edge, counts F from ½F₂ at rest, and has Kumagai and Oba's correction for a charge's images. The edges are from a 2×2×2 mesh through Γ. Electrons that spread over more than a quarter of the atoms are the band's, and give no value. Atoms' charges and spins, lengths and harmonic wavenumbers are r²SCAN's, the last with all but the defect's own atoms held. A free energy adds the ideal gases, those atoms' modes and an O₂'s spin states, less the chosen O's three modes for each O of the film that those atoms include or replace, and no other change in the film's vibrations or edges. To see whether the glass itself had relaxed, each of r²SCAN's forms was undone and relaxed, which can miss a gain. A form one hop away wasn't, and may include one. It's the end of a hop that was recorded, and others may end lower. In, Ga and Zn count as bonded to O, F or N within 2.65, 2.35 and 2.5 Å, and to Cl within 0.35 more. Two anions are bonded within 2.1 Å, or 2.3 with Cl. A metal's count of O leaves out an added O₂. Its bond to O is broken or made if it passes that length by 0.15 Å on both sides. Coordinates are in Å from the middle of the defect's anions, or from the O that has most of a lone hole, as are a form's distances to the chosen site and to other forms. The film's change leaves out any atom that is added or taken out, with its bonds.", "film's_making": "The film is modelled by 7 cubic, periodic and stoichiometric cells of 180 atoms, with no surface and no hydrogen of their own. A learned potential cooled each from a melt, at 30 K/ps from 1,900 to 700 K, at no pressure. Most compositions were cooled more slowly, but those like this one then tend to crystallise. 5 more of this film's cells were dropped for beginning to crystallise. r²SCAN relaxed the cells to zero pressure, though a cube keeps a shear stress of about 1 GPa, and aged them: it put a vacancy (neutral, and +2) or a proton at each O, or a hydride beside each metal atom, relaxed, undid that and relaxed again, and kept any form that was over 0.04 eV lower with no O–O or metal–metal bond. A wider search can still find lower ones. A sputtered or ALD film isn't made so, and its structure may differ.", "known_errors": "At 30 sites of ten such defects in three compositions, r²SCAN's search was repeated with up to twice the starts and other random shakes. Of their 55 forms, 51 kept their energy within 0.05 eV. The other four differed by 0.3 to 0.5 eV (20 to 35% of r²SCAN's mean gap), two each way, so a search can miss a lower form. In cells four times as large, relaxed again in r²SCAN at the lower cutoff and with no new search, 55 formation energies moved by 0.13 eV, and 39 levels by 0.12 (root mean squares; both about 9% of that gap). Those of charged added O, of two holes and of two trapped electrons moved by up to 0.5. At the same structures, 16 r²SCAN levels differed in VASP by 0.04 eV, and 47 formation energies by 0.08 (root mean squares; 3 and 6% of that gap).", "lab_check": "No energy or level of this defect in an amorphous film was compared with a measurement, so those and their trends with composition are unchecked. In crystals, the enthalpies of making ZnF₂ and GaF₃ from their metals' oxides and F₂, with O₂ given off, were compared with measured ones, at 298 K and with r²SCAN's harmonic modes. HSE06's were 2.5% off (0.05 eV for each F; a root mean square), within our bar of 0.2 eV, r²SCAN's and DD-PBE0's 3%, and HISS's 6%. HSE06's gap of amorphous InGaZnO₄ is 21% under measured ones, and DD-PBE0's and HISS's are 8 to 9% over.", "cell": {"atoms": "In72 O108", "side_Å": 13.43, "film's_density_g/cm³": 6.77}, "site": "cell 5, site 153, an O that was chosen at random, apart from its cell's others", "cell's_gap_eV": {"r²SCAN": 1.09, "HSE06": 1.99, "DD-PBE0": 2.61, "HISS": 2.88, "HSE06, relaxed": 2.06}, "calculated_static_permittivity_in_the_correction": 15.9, "charges": [{"charge": "−1", "starting_structures": "54", "it_is": "a fluoride ion", "its_anions": [{"atom": "F", "its_metals_(and_how_many_O_each_has)": "In at 2.20 Å (5 O), In at 2.23 Å (5 O), In at 2.25 Å (5 O)", "Bader_charge_e": -0.8}], "from_the_chosen_site_Å": 7.46, "film's_change": {"furthest_move": "O by 1.56 Å", "move_over_0.5_Å": "2 O", "bonds_broken": "2 In–O", "bonds_made": "3 In–O"}, "atoms_within_3.5_Å_xyz": "F 0.00 0.00 0.00; In 2.14 0.01 -0.49; In -1.80 1.14 -0.67; In -1.38 -1.50 0.93; O -2.06 0.43 1.49; O 1.14 -0.56 -2.31; O 1.96 0.41 1.87; O -0.62 2.76 0.06; O -2.59 -0.94 -0.88; O -0.65 -2.85 -0.53; In 1.22 2.48 1.22; O 0.27 -2.32 2.14; O 2.49 2.01 -0.41; O 2.53 -2.04 -0.47; O -1.62 1.18 -2.77", "its_own_atoms'_wavenumbers_cm⁻¹": [411, 253, 215], "formation_energy_eV": {"r²SCAN": -2.94, "HSE06": -2.97, "DD-PBE0": -3.24, "HISS": -3.86, "HSE06, relaxed": -3.0}, "of_which_the_images'_correction_in_r²SCAN_eV": 0.05, "to_add_for_a_free_energy_eV": {"against": "1 bar of F₂", "100 °C": 0.33}}], "note_on_the_runs": "A run of rough relaxations has up to four, with the time of all and the steps of the longest.", "run_times": ["rough r²SCAN relaxations of a search, in our DFT code, 16 runs (180 to 181 atoms): 119 to 1,602 s each on 4 vCPUs (AMD EPYC, Intel Xeon).", "relaxations with a learned potential, and not DFT (181 atoms): 6 s on one shared H100.", "r²SCAN relaxation and single point, in our DFT code (181 atoms): 462 s on 8 vCPUs (Intel Xeon).", "single points in HSE06, DD-PBE0, HISS, with the search for lower states, in our DFT code (181 atoms): 67 s on one H100.", "HSE06 relaxation and single point, in our DFT code (181 atoms): 42 s on one H100.", "r²SCAN force constants by finite differences, in our DFT code, 2 runs (180 to 181 atoms): 324 to 640 s each on 8 vCPUs (AMD EPYC, Intel Xeon).", "the molecule F₂ in each method, with its modes, in our DFT code (2 atoms): 136 s on 8 vCPUs (AMD EPYC).", "rough r²SCAN relaxations of a search, in our DFT code (180 atoms): 38 s on 8 vCPUs (AMD EPYC).", "r²SCAN relaxation and single point, in our DFT code (180 atoms): 15 s on one H200.", "single points in HSE06, DD-PBE0, HISS, with the search for lower states, in our DFT code (180 atoms): 36 s on one H200.", "HSE06 relaxation and single point, in our DFT code (180 atoms): 24 s on one H200.", "single points in r²SCAN, HSE06, DD-PBE0, HISS, with the search for lower states, in our DFT code (180 atoms): 147 s on one H200.", "single points in HSE06, with the search for lower states, in our DFT code (180 atoms): 46 s on one H200."]}